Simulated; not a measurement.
{"formula": "FeCoGaAl", "space_group": "Pmmm", "property": "plasma frequency and Fermi velocity", "method": {"name": "r²SCAN", "program": "The DFT code and BoltzTraP2 26.3.1", "known_error": "In our tests on 28 metals, its plasma frequencies missed the measured ones by 13% in the median and were mostly too high, most of all in the magnets Fe and FeSn, at 1.7 and 2.6 times the measured."}, "notes": ["BoltzTraP2 interpolated the bands from 666 irreducible k-points. The sums over the Fermi surface are at 300 K, without spin–orbit coupling. The plasma frequency is Drude's, unscreened. All electrons are taken to have one mean free path λ, which isn't calculated. Correlations that make electrons heavier are left out.", "These are the figures of the magnetic order that is given, and can change much with that order.", "The remaining notes are on the crystal's structure and ground state.", "r²SCAN puts the magnetic metals Cr, Fe and Co too low in energy beside many of their compounds, so one that has been made can seem unstable, most of all where that element is among its competing phases.", "r²SCAN can give a metal moments that are too large, or that the real one lacks, and can choose the wrong order."], "values": {"plasma_frequency_eV": 4.2, "rms_fermi_velocity_1e5_m_per_s": 4.44, "resistivity_times_mean_free_path_1e-16_ohm_m2": 13.7, "lowest_plasma_frequency_eV": 3.94, "highest_plasma_frequency_eV": 4.33, "resistivity_times_mean_free_path_along_best_axis_1e-16_ohm_m2": 12.1, "resistivity_times_mean_free_path_along_worst_axis_1e-16_ohm_m2": 16.0, "spin_polarisation_of_current_percent": 5}, "structure": {"cell": {"a": 2.943, "b": 4.062, "c": 4.007}, "sites": [["Fe", "1a", 0, 0, 0], ["Co", "1g", 0, 0.5, 0.5], ["Ga", "1f", 0.5, 0.5, 0], ["Al", "1d", 0.5, 0, 0.5]], "relaxed_in": "r²SCAN", "starting_structure": "a calculated one from the Alexandria database"}, "ground_state": {"method": "r²SCAN", "program": "dft", "energy_above_hull_meV_per_atom": 119, "magnetic_order": "ferrimagnetic"}, "notes_on_the_results": {"notes": ["The plasma frequency is 4.33 eV along b, 4.31 along a and 3.94 along c, with a root mean square of 4.20.", "The resistivity times λ is 12.1 × 10⁻¹⁶ Ω m² along b, 13.7 along a and 16.0 along c, with a harmonic mean of 13.7.", "The mean plasma frequency is 3.04 eV for the majority spin and 2.90 eV for the minority spin, which add in squares. In these sums the two spins have 0.10 and 0.30 states per eV and atom, with root-mean-square velocities of 6.36 and 3.55 × 10⁵ m/s. With one relaxation time, the current's spin polarisation is 5%, in favour of the majority spin."]}, "run_times": {"this_property": ["r²SCAN single point with band energies, 3 runs (4 atoms, 4,224 k-points, spin-polarised): from 16 s (bands at 246 k-points) to 17 s (bands at 320 k-points) on 16 vCPUs (AMD EPYC), summing to 50 s.", "BoltzTraP2, band interpolation and Boltzmann transport, 2 runs (4 atoms, 7 bands): 13 s (246 irreducible k-points) and 17 s (666 irreducible k-points) on 4 vCPUs (AMD EPYC).", "Together these used 15 vCPU-minutes."]}}